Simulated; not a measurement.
{"material": "amorphous SiO₂/largely crystalline HfO₂ with an oxide layer of 75% Mo and 25% Sc", "family": "dipole layers between amorphous silica and largely crystalline hafnia", "design": {"dopant": "Sc", "codopant": "Mo", "share": 75}, "added_cations_1e14_per_cm2": {"Mo": 5.44, "Sc": 1.81}, "method": "Learned potentials made this structure. NEP89 quenched the two films, and PET-MAD relaxed them, and then, with every mass set to 25 u, melted the middle of the stack at 5000 K, held it at 3200 K for 4.5 ps, cooled it to 1400 K in 9 ps and then to 100 K, and relaxed it. r²SCAN at 500 eV (PAW, Γ point, dipole correction) then relaxed it for up to 12 steps, towards 0.12 eV/Å. Atoms tagged 0 stayed where the potentials put them, and those tagged 2 moved as one body. The undoped stacks' and crystalline oxides' values were calculated beforehand in the DFT code, with the same PAW files. A threshold shift is the vacuum step of a blank, which is the same stack with a layer of HfO₂, less this stack's.", "check_against_measurements": "This method missed its check: for six elements, differences between mean shifts were 0.32 V off, where 0.25 was allowed and predicting no change gives 0.44. That supports a large change's direction, and not its size. The other quantities are unchecked. No measured shift was compared for Mo. Measured with Sc alone, in other stacks: −0.05 V for a whole film of its oxide, with fixed charge taken out (Adachi et al., ECS Transactions 11(4), 157, 2007).", "limits": "There is no silicon channel, gate metal or fixed charge, and the layer was put at the interface by hand. The potentials have no explicit long-range electrostatics. PET-MAD's energies favour large dipoles more than r²SCAN's do, so it probably exaggerates differences between layers. The slab's free faces can set its gap. The melt's height is fixed by an assumed volume for each oxide, which the added thickness mostly repeats.", "note": "This is one small glass. Its step scatters from glass to glass by 0.6 to 1.2 V, depending on the layer, so only the mean of many is a prediction. A state's shares are as the DFT code divides it among the atoms, and another division would give other shares.", "zero_of_the_shifts": "The blank only adds HfO₂ to HfO₂, which should shift nothing, yet its vacuum step lies 0.26 ± 0.05 V from that of the stack with no layer, for an unknown cause. So the zero of these shifts is unsure by about that much, and those from the blank were mostly more negative than the measured ones. This layer's mean shift is negative from the blank and positive from the stack with no layer, so the calculation doesn't show which way it moves a threshold.", "threshold_shift_of_all_cells_V": {"mean": -0.142, "standard_error": 0.07, "cells": 127, "mean_from_the_stack_with_no_layer": 0.121}, "r2SCAN": {"vacuum_step_hafnia_less_silica_eV": -2.203, "slab_gap_eV": 2.061, "highest_filled_state_shares": {"Si": 0.03, "O": 0.95, "Hf": 0.0, "Mo": 0.0, "Sc": 0.01}, "lowest_empty_state_shares": {"Si": 0.0, "O": 0.38, "Hf": 0.05, "Mo": 0.57, "Sc": 0.01}, "threshold_shift_V": 0.807, "largest_force_left_eV_per_angstrom": 0.101, "dopants": {"Mo": {"effective_coordination_number": 4.37, "oxygen_bond_angstrom": 1.822, "share_of_its_oxygens_on_Si": 0.04, "share_of_its_oxygens_on_Hf": 0.59}, "Sc": {"effective_coordination_number": 5.12, "oxygen_bond_angstrom": 2.078, "share_of_its_oxygens_on_Si": 0.25, "share_of_its_oxygens_on_Hf": 0.5}}, "Si_O_Si_bridges": 46, "oxygens_on_one_Si": 4, "O_O_bonds": 0}, "structure_from_the_learned_potentials": {"cell_angstrom": [10.5, 10.5, 30.0], "elements": "Si O O Si O O O O O O O O O O Si O O O O Si O Si O Si O O O Si O O Si O Si Si O O O O O Si O O Si Si Si Si Si O O O O O O Si Si O O O Si Si Si Si O O O O O O Si Si O O O O Hf O O Hf Hf O O Hf O O O O O Hf Hf O O Hf Hf O O Hf O O O O O Hf O O O Hf Hf Hf O O Hf O O O Hf O O O O O O O O Hf O Hf Hf Hf Hf O O O O O O O O Hf Hf Hf Hf O O O O Mo Mo O O Mo Mo O O O O O O O Sc O Mo O O Mo O O O O O O O O Sc", "tags": "10011111001101001000000010101101100110010001010000011001001111001111100122122122222111111222112121112121222112121222112211221121211122121222111111111111111111111111111111111", "positions_angstrom": [[5.68, 5.758, 9.796], [6.033, 1.217, 6.217], [3.886, 8.082, 8.533], [3.124, 5.878, 11.777], [1.322, 1.11, 11.797], [10.428, 6.805, 11.48], [9.974, 0.422, 9.891], [6.794, 4.724, 10.403], [4.447, 2.524, 7.944], [1.002, 2.716, 5.18], [3.255, 2.719, 12.525], [7.588, 2.412, 11.31], [8.086, 0.843, 7.903], [1.368, 7.966, 9.587], [3.244, 1.565, 8.473], [6.092, 9.52, 7.749], [1.686, 4.899, 11.676], [9.304, 9.105, 7.952], [6.905, 5.936, 5.946], [1.547, 9.244, 5.784], [5.449, 5.414, 8.196], [9.769, 4.477, 8.413], [0.288, 3.91, 7.313], [2.596, 6.413, 5.907], [6.49, 0.757, 13.025], [10.462, 9.365, 5.505], [7.862, 9.476, 10.129], [6.982, 0.121, 6.919], [3.659, 5.442, 13.205], [4.226, 5.679, 10.569], [2.14, 1.703, 5.795], [9.326, 4.416, 11.563], [6.533, 8.722, 10.714], [4.805, 9.402, 8.72], [7.857, 9.764, 5.851], [8.806, 3.441, 9.207], [2.524, 7.403, 11.768], [8.753, 5.523, 7.723], [1.642, 5.239, 5.309], [2.941, 1.427, 11.662], [5.622, 3.816, 6.044], [9.032, 7.354, 5.888], [8.516, 5.862, 6.159], [7.852, 1.518, 12.635], [4.952, 2.414, 6.393], [10.492, 0.266, 11.455], [9.152, 8.893, 6.317], [4.192, 6.049, 5.888], [2.104, 0.169, 5.243], [2.278, 7.878, 5.202], [9.487, 4.816, 5.298], [3.032, 1.779, 10.052], [0.461, 9.249, 11.731], [5.515, 5.344, 6.56], [2.284, 7.912, 8.284], [5.295, 9.622, 10.194], [2.138, 6.531, 7.462], [2.01, 1.713, 7.431], [8.792, 10.248, 8.996], [1.086, 7.896, 11.176], [0.161, 5.257, 11.112], [8.094, 3.78, 10.632], [3.814, 0.082, 8.311], [1.738, 9.137, 7.388], [0.246, 5.145, 9.505], [9.221, 0.659, 12.411], [6.365, 7.229, 10.087], [3.979, 0.231, 12.186], [5.308, 10.115, 12.963], [0.465, 4.179, 5.723], [3.65, 2.209, 5.446], [6.189, 8.851, 12.294], [7.345, 10.143, 24.753], [2.097, 3.132, 24.771], [7.599, 1.443, 20.678], [2.097, 10.136, 24.758], [4.54, 6.629, 24.82], [2.217, 8.343, 20.686], [5.969, 3.132, 23.279], [9.784, 3.136, 24.817], [7.344, 3.139, 24.747], [0.724, 10.137, 23.287], [9.786, 6.639, 24.81], [1.025, 4.978, 19.163], [8.427, 7.77, 18.542], [8.813, 3.105, 20.871], [6.223, 1.634, 19.222], [7.66, 4.906, 20.664], [7.44, 8.354, 20.639], [2.097, 6.639, 24.769], [4.54, 3.126, 24.814], [0.726, 3.138, 23.296], [2.338, 4.888, 20.743], [5.679, 8.276, 19.458], [10.109, 4.886, 23.001], [4.63, 8.49, 16.067], [2.133, 8.384, 22.807], [8.717, 10.052, 20.654], [3.499, 3.167, 20.966], [3.741, 1.449, 19.19], [7.381, 8.386, 22.802], [10.247, 10.252, 19.406], [10.108, 8.388, 22.995], [1.01, 6.579, 21.121], [2.136, 4.889, 22.814], [8.639, 8.387, 24.384], [3.389, 1.379, 24.392], [10.195, 6.562, 19.274], [3.728, 6.552, 21.009], [7.383, 4.894, 22.798], [2.429, 1.283, 20.713], [4.54, 10.129, 24.817], [6.254, 10.187, 21.086], [9.786, 10.137, 24.81], [8.636, 1.387, 24.381], [7.38, 1.387, 22.795], [4.386, 9.798, 17.406], [7.951, 10.281, 15.779], [10.108, 1.39, 22.997], [4.853, 1.38, 22.996], [1.052, 10.124, 21.198], [4.802, 6.692, 17.606], [4.858, 4.883, 23.004], [3.389, 8.379, 24.393], [9.01, 4.826, 19.065], [5.063, 10.371, 19.188], [8.636, 4.886, 24.384], [10.324, 3.208, 19.393], [5.97, 10.132, 23.284], [0.97, 3.24, 21.103], [6.272, 3.196, 21.144], [8.922, 4.669, 15.719], [2.133, 1.391, 22.807], [4.856, 8.38, 23.002], [8.773, 6.736, 20.8], [7.346, 6.638, 24.763], [6.648, 8.062, 16.315], [0.727, 6.637, 23.292], [5.975, 6.633, 23.29], [3.392, 4.88, 24.397], [4.875, 3.193, 19.474], [9.608, 9.866, 17.536], [3.049, 7.549, 18.991], [6.292, 6.617, 21.133], [4.469, 3.056, 17.396], [9.41, 3.207, 15.036], [7.952, 0.975, 17.167], [0.868, 9.103, 14.818], [0.67, 6.77, 17.289], [8.275, 8.585, 16.856], [2.848, 3.091, 16.647], [9.327, 7.697, 15.796], [9.556, 1.984, 16.36], [8.905, 1.561, 18.883], [2.721, 4.751, 15.951], [0.919, 1.354, 19.39], [0.449, 3.457, 14.238], [3.582, 4.928, 19.056], [2.61, 6.164, 17.556], [6.055, 5.021, 19.307], [4.861, 6.585, 19.451], [2.812, 7.535, 15.957], [0.888, 6.38, 14.226], [0.935, 7.545, 15.468], [0.596, 8.437, 19.397], [7.081, 10.107, 18.138], [2.78, 2.186, 15.178], [8.144, 2.583, 13.85], [3.511, 9.93, 20.558], [6.917, 2.173, 16.614], [1.39, 2.965, 17.63], [4.848, 9.531, 14.408], [2.454, 3.969, 13.728]]}, "structure_after_r2SCAN": {"cell_angstrom": [10.5, 10.5, 30.0], "elements": "Si O O Si O O O O O O O O O O Si O O O O Si O Si O Si O O O Si O O Si O Si Si O O O O O Si O O Si Si Si Si Si O O O O O O Si Si O O O Si Si Si Si O O O O O O Si Si O O O O Hf O O Hf Hf O O Hf O O O O O Hf Hf O O Hf Hf O O Hf O O O O O Hf O O O Hf Hf Hf O O Hf O O O Hf O O O O O O O O Hf O Hf Hf Hf Hf O O O O O O O O Hf Hf Hf Hf O O O O Mo Mo O O Mo Mo O O O O O O O Sc O Mo O O Mo O O O O O O O O Sc", "tags": "10011111001101001000000010101101100110010001010000011001001111001111100122122122222111111222112121112121222112121222112211221121211122121222111111111111111111111111111111111", "positions_angstrom": [[5.713, 5.766, 9.78], [6.033, 1.217, 6.217], [3.886, 8.082, 8.533], [3.16, 5.904, 11.736], [1.36, 1.094, 11.812], [10.462, 6.792, 11.5], [10.007, 0.416, 9.879], [6.825, 4.736, 10.4], [4.447, 2.524, 7.944], [1.002, 2.716, 5.18], [3.322, 2.715, 12.476], [7.625, 2.419, 11.298], [8.086, 0.843, 7.903], [1.357, 7.956, 9.58], [3.244, 1.565, 8.473], [6.092, 9.52, 7.749], [1.735, 4.914, 11.646], [9.304, 9.105, 7.952], [6.905, 5.936, 5.946], [1.547, 9.244, 5.784], [5.449, 5.414, 8.196], [9.769, 4.477, 8.413], [0.288, 3.91, 7.313], [2.596, 6.413, 5.907], [6.551, 0.792, 13.017], [10.462, 9.365, 5.505], [7.878, 9.498, 10.122], [6.982, 0.121, 6.919], [3.718, 5.477, 13.159], [4.262, 5.692, 10.545], [2.14, 1.703, 5.795], [9.358, 4.41, 11.557], [6.56, 8.728, 10.698], [4.805, 9.402, 8.72], [7.857, 9.764, 5.851], [8.823, 3.427, 9.202], [2.558, 7.421, 11.738], [8.753, 5.523, 7.723], [1.642, 5.239, 5.309], [2.975, 1.409, 11.649], [5.622, 3.816, 6.044], [9.032, 7.354, 5.888], [8.516, 5.862, 6.159], [7.914, 1.536, 12.616], [4.952, 2.414, 6.393], [10.528, 0.259, 11.439], [9.152, 8.893, 6.317], [4.192, 6.049, 5.888], [2.104, 0.169, 5.243], [2.278, 7.878, 5.202], [9.487, 4.816, 5.298], [3.026, 1.765, 10.048], [0.482, 9.242, 11.731], [5.515, 5.344, 6.56], [2.284, 7.912, 8.284], [5.303, 9.608, 10.194], [2.138, 6.531, 7.462], [2.01, 1.713, 7.431], [8.808, 10.259, 8.986], [1.104, 7.892, 11.169], [0.193, 5.253, 11.103], [8.121, 3.789, 10.621], [3.814, 0.082, 8.311], [1.738, 9.137, 7.388], [0.25, 5.15, 9.501], [9.261, 0.653, 12.393], [6.399, 7.234, 10.073], [4.026, 0.231, 12.188], [5.379, 10.146, 12.94], [0.465, 4.179, 5.723], [3.65, 2.209, 5.446], [6.244, 8.877, 12.281], [7.739, 10.375, 24.705], [2.491, 3.364, 24.722], [7.957, 1.675, 20.621], [2.492, 10.369, 24.71], [4.935, 6.861, 24.771], [2.561, 8.584, 20.642], [6.364, 3.364, 23.231], [10.179, 3.368, 24.768], [7.739, 3.372, 24.698], [1.119, 10.37, 23.238], [10.18, 6.871, 24.762], [1.386, 5.218, 19.133], [8.738, 8.014, 18.574], [9.179, 3.329, 20.839], [6.577, 1.876, 19.16], [8.021, 5.129, 20.62], [7.808, 8.591, 20.576], [2.491, 6.871, 24.721], [4.935, 3.359, 24.766], [1.121, 3.371, 23.247], [2.706, 5.114, 20.7], [5.994, 8.493, 19.424], [10.504, 5.119, 22.953], [4.879, 8.642, 16.114], [2.527, 8.617, 22.759], [9.084, 10.286, 20.62], [3.869, 3.396, 20.918], [4.09, 1.678, 19.152], [7.776, 8.619, 22.754], [10.582, 10.481, 19.345], [10.502, 8.62, 22.947], [1.384, 6.813, 21.087], [2.53, 5.122, 22.766], [9.034, 8.62, 24.336], [3.783, 1.612, 24.344], [10.543, 6.793, 19.268], [4.115, 6.759, 20.983], [7.777, 5.127, 22.749], [2.783, 1.513, 20.664], [4.934, 10.362, 24.769], [6.618, 10.42, 21.031], [10.18, 10.37, 24.761], [9.03, 1.619, 24.332], [7.774, 1.62, 22.747], [4.687, 10.014, 17.395], [8.203, 10.519, 15.778], [10.503, 1.622, 22.948], [5.248, 1.612, 22.947], [1.41, 10.358, 21.153], [5.09, 6.915, 17.558], [5.253, 5.116, 22.956], [3.783, 8.611, 24.344], [9.363, 5.055, 19.039], [5.408, 10.601, 19.141], [9.031, 5.119, 24.336], [10.687, 3.432, 19.346], [6.365, 10.365, 23.236], [1.347, 3.463, 21.053], [6.635, 3.435, 21.086], [9.008, 4.811, 15.569], [2.527, 1.624, 22.759], [5.251, 8.613, 22.953], [9.131, 6.958, 20.796], [7.741, 6.87, 24.715], [6.932, 8.334, 16.332], [1.122, 6.87, 23.244], [6.37, 6.866, 23.241], [3.786, 5.112, 24.349], [5.216, 3.423, 19.407], [9.907, 10.103, 17.484], [3.369, 7.723, 18.98], [6.649, 6.847, 21.066], [4.748, 3.28, 17.338], [9.527, 3.337, 14.943], [8.248, 1.205, 17.151], [1.058, 9.352, 14.859], [0.931, 6.972, 17.297], [8.553, 8.82, 16.877], [3.116, 3.287, 16.62], [9.582, 7.901, 15.824], [9.823, 2.191, 16.319], [9.247, 1.788, 18.849], [2.945, 4.926, 15.922], [1.26, 1.57, 19.363], [0.554, 3.618, 14.132], [3.94, 5.155, 19.023], [2.885, 6.36, 17.541], [6.401, 5.264, 19.25], [5.217, 6.801, 19.424], [3.029, 7.751, 15.983], [1.069, 6.65, 14.226], [1.152, 7.783, 15.482], [0.935, 8.672, 19.364], [7.42, 10.317, 18.17], [3.0, 2.336, 15.179], [8.265, 2.598, 13.824], [3.862, 10.155, 20.51], [7.229, 2.419, 16.592], [1.668, 3.191, 17.632], [4.978, 9.599, 14.413], [2.583, 3.975, 13.679]]}, "run_times": ["melt and quench of 2 cells with the learned potential PET-MAD, 64 runs (173 atoms): 3,276 to 6,754 s each on 4 vCPUs (AMD EPYC).", "r²SCAN relaxation, 128 runs (173 atoms): 110 to 1,056 s each on 16 vCPUs (AMD EPYC, Intel Xeon).", "HSE06 single point, 4 runs (173 atoms): 512 to 878 s each on 16 vCPUs (AMD EPYC, Intel Xeon)."]}